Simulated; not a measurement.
{"material": "amorphous Ga₀.₉Ti₀.₁O₁.₁₃N₀.₂₈ on Ge", "family": "amorphous insulators on silicon, germanium and other cubic channels", "design": {"channel": "Ge", "host": "Ga", "guest": "Ti", "share": 0.1, "nitrogen": 0.2}, "what": "one cell of amorphous Ga₀.₉Ti₀.₁O₁.₁₃N₀.₂₈", "formula": "Ga46Ti5N14O58", "method": "Quenched from the melt with the learned potential PET-MAD, which also gave the vibrations, and relaxed with its cell in r²SCAN (our DFT code). The gap with vibrations is from one snapshot, so its difference from the gap at rest is noisy. A gap is at Γ. It passes over one filled level for every 20 anions, and up to as many empty ones that are spread over fewer than ten atoms. The optical permittivity is from r²SCAN in VASP.", "check_against_measurements": {"summary": "This method failed its check, against internal photoemission from one group on 12 channels and photoemission from seven groups on silicon. Between channels, a change in the insulator's conduction edge over the channel's valence edge was 0.68 eV off (root mean square), where 0.5 was allowed and predicting no change gives 0.70. A change of insulator was 0.69 eV off for electrons, against 0.64, and 0.87 for holes, against 0.92. Without silica, both were about twice as far off as predicting no change. Against internal photoemission, the conduction edges of insulators other than silica lay 0.5 eV too low on silicon, on average, and 0.5 eV too high on germanium. Barriers for holes were 0.7 eV too high on average, and Al₂O₃'s and HfO₂'s on silicon 0.9 to 2.3 eV too high. Nine of the alloy channels weren't compared, SiGe among them. The channel's gap, which the barrier for electrons subtracts, is unchecked, as are the density, the permittivity and the bonds.", "properties": {}}, "caveats": ["By our own rule, a cell is partly crystallised if its cations' strongest Bragg peak is over half a perfect crystal's. Glassy ones have 0.15 to 0.4 of it, and some lie between.", "The hybrid's gaps of these glasses can miss those of real films by about 2 eV either way. Silica's is 9.9 eV against a measured 8.9 (Afanas'ev and Stesmans, 2000)."], "quench_ps": 15.3, "partly_crystallised": false, "density_g_cm3": 4.921, "optical_permittivity_zz": 4.006, "gap_ev": {"r2scan": 2.42, "hse06": 3.376, "dielectric_dependent_pbe0": 4.102, "dielectric_dependent_pbe0_with_vibrations": 3.887}, "cations": {"Ga": {"anions_around": 4.283, "median_bond_angstrom": 1.903}, "Ti": {"anions_around": 5.4, "median_bond_angstrom": 1.957}}, "largest_force_left_ev_angstrom": 0.033, "structure_from_learned_potential": {"lattice_angstrom": [[11.563, 0.0, 0.0], [0.0, 11.563, 0.0], [0.0, 0.0, 11.563]], "sites_fractional": [["O", 0.5571, 0.6854, 0.726], ["Ti", 0.9504, 0.145, 0.885], ["O", 0.5931, 0.0247, 0.837], ["Ga", 0.3562, 0.567, 0.4581], ["Ga", 0.237, 0.8655, 0.5104], ["Ga", 0.5265, 0.4038, 0.3037], ["Ga", 0.6792, 0.1735, 0.8344], ["O", 0.9639, 0.0181, 0.7677], ["N", 0.5644, 0.7732, 0.9846], ["O", 0.243, 0.6675, 0.4937], ["Ga", 0.2191, 0.2736, 0.8238], ["Ga", 0.5183, 0.2313, 0.0973], ["Ga", 0.7229, 0.8642, 0.4712], ["Ga", 0.7389, 0.8887, 0.2224], ["O", 0.8096, 0.3137, 0.1053], ["O", 0.3976, 0.2119, 0.5853], ["Ga", 0.6889, 0.9566, 0.711], ["O", 0.5234, 0.0755, 0.4283], ["Ga", 0.2142, 0.3867, 0.2949], ["O", 0.7815, 0.1215, 0.4284], ["O", 0.4358, 0.9325, 0.1803], ["Ga", 0.9531, 0.6358, 0.8994], ["Ga", 0.0222, 0.999, 0.1445], ["Ti", 0.4775, 0.7869, 0.5951], ["Ga", 0.2173, 0.7083, 0.9891], ["Ga", 0.1269, 0.1095, 0.4398], ["Ga", 0.8064, 0.3528, 0.4396], ["Ga", 0.6333, 0.6679, 0.3099], ["O", 0.6543, 0.3212, 0.4024], ["O", 0.1323, 0.8243, 0.3922], ["O", 0.5657, 0.3723, 0.151], ["O", 0.7973, 0.1299, 0.938], ["Ga", 0.9702, 0.2697, 0.1289], ["O", 0.9802, 0.8429, 0.1854], ["O", 0.1186, 0.4657, 0.4105], ["N", 0.9691, 0.6954, 0.5168], ["O", 0.5447, 0.4219, 0.6794], ["Ga", 0.9672, 0.6811, 0.1409], ["O", 0.2984, 0.4911, 0.0694], ["O", 0.3734, 0.1785, 0.0974], ["N", 0.3589, 0.4837, 0.3116], ["O", 0.1684, 0.1104, 0.818], ["Ga", 0.591, 0.5623, 0.6313], ["Ga", 0.0315, 0.74, 0.6545], ["Ga", 0.1828, 0.38, 0.5286], ["Ga", 0.6408, 0.9195, 0.947], ["O", 0.699, 0.534, 0.018], ["Ga", 0.1598, 0.9958, 0.937], ["O", 0.7348, 0.1124, 0.688], ["O", 0.9577, 0.7584, 0.7969], ["O", 0.9978, 0.975, 0.9752], ["O", 0.4461, 0.2701, 0.3462], ["O", 0.6317, 0.1503, 0.1976], ["O", 0.6169, 0.8841, 0.3357], ["Ga", 0.1086, 0.0179, 0.6712], ["O", 0.7026, 0.338, 0.8089], ["Ga", 0.9086, 0.1349, 0.3272], ["Ga", 0.7045, 0.6897, 0.0363], ["Ga", 0.1333, 0.468, 0.0489], ["O", 0.1829, 0.0138, 0.0956], ["O", 0.8592, 0.7177, 0.0038], ["O", 0.5747, 0.2396, 0.9471], ["N", 0.3199, 0.6521, 0.8692], ["O", 0.0453, 0.6248, 0.2747], ["O", 0.8593, 0.3378, 0.591], ["Ga", 0.2438, 0.7591, 0.761], ["O", 0.4924, 0.6815, 0.2287], ["O", 0.7102, 0.7034, 0.4483], ["O", 0.7252, 0.733, 0.1917], ["N", 0.3954, 0.8527, 0.462], ["O", 0.0369, 0.2132, 0.9931], ["O", 0.7498, 0.5417, 0.6283], ["Ga", 0.5463, 0.3756, 0.8532], ["O", 0.2135, 0.2557, 0.4132], ["N", 0.3723, 0.3378, 0.8157], ["O", 0.8601, 0.4977, 0.4039], ["Ga", 0.0901, 0.4786, 0.7685], ["Ga", 0.4851, 0.6701, 0.8683], ["O", 0.31, 0.7253, 0.1192], ["O", 0.8143, 0.9214, 0.591], ["Ga", 0.4064, 0.3502, 0.6576], ["O", 0.496, 0.6274, 0.5139], ["O", 0.9222, 0.2957, 0.3423], ["N", 0.9055, 0.1167, 0.1655], ["O", 0.9283, 0.507, 0.8024], ["Ti", 0.46, 0.9432, 0.3531], ["Ga", 0.4587, 0.7921, 0.1141], ["Ga", 0.9954, 0.8823, 0.3464], ["O", 0.6027, 0.8858, 0.5929], ["Ga", 0.3279, 0.4833, 0.8999], ["Ga", 0.9126, 0.8944, 0.86], ["Ga", 0.9784, 0.4736, 0.2922], ["Ga", 0.8492, 0.0766, 0.5778], ["N", 0.1267, 0.3451, 0.6731], ["O", 0.2279, 0.0377, 0.5393], ["N", 0.1642, 0.4137, 0.8986], ["Ga", 0.8349, 0.6138, 0.508], ["Ga", 0.9922, 0.2615, 0.6426], ["O", 0.3802, 0.8263, 0.7024], ["N", 0.0426, 0.0404, 0.3248], ["Ga", 0.3639, 0.583, 0.1826], ["N", 0.1487, 0.8562, 0.6554], ["N", 0.0845, 0.3837, 0.1841], ["O", 0.2062, 0.849, 0.9041], ["Ti", 0.7324, 0.4513, 0.141], ["O", 0.7565, 0.8774, 0.8399], ["Ga", 0.7609, 0.1365, 0.0978], ["Ga", 0.6357, 0.1682, 0.3619], ["O", 0.9276, 0.2624, 0.7885], ["O", 0.7152, 0.9655, 0.0852], ["O", 0.1298, 0.6271, 0.725], ["Ga", 0.0998, 0.6617, 0.422], ["O", 0.3257, 0.443, 0.5556], ["O", 0.8341, 0.8998, 0.3517], ["Ga", 0.3209, 0.0522, 0.1675], ["Ga", 0.8103, 0.4183, 0.7261], ["Ti", 0.3788, 0.1706, 0.4396], ["O", 0.874, 0.5304, 0.1703], ["N", 0.074, 0.6261, 0.0178], ["O", 0.4968, 0.5135, 0.9149], ["O", 0.3248, 0.0508, 0.3282], ["O", 0.6492, 0.5132, 0.2855], ["N", 0.0098, 0.1197, 0.5672]]}, "structure_after_r2scan": {"lattice_angstrom": [[11.482, -0.118, -0.014], [-0.118, 11.61, -0.08], [-0.014, -0.08, 11.57]], "sites_fractional": [["O", 0.5573, 0.6883, 0.7264], ["Ti", 0.9508, 0.1423, 0.8862], ["O", 0.5929, 0.0211, 0.8397], ["Ga", 0.3554, 0.5655, 0.4576], ["Ga", 0.2378, 0.8731, 0.5136], ["Ga", 0.5235, 0.4037, 0.3005], ["Ga", 0.6784, 0.1739, 0.8352], ["O", 0.9619, 0.0149, 0.7689], ["N", 0.5655, 0.7709, 0.9865], ["O", 0.2453, 0.6668, 0.4938], ["Ga", 0.2155, 0.2755, 0.8216], ["Ga", 0.5198, 0.2297, 0.0945], ["Ga", 0.723, 0.8641, 0.4708], ["Ga", 0.739, 0.8877, 0.2231], ["O", 0.8102, 0.3133, 0.1104], ["O", 0.3978, 0.2154, 0.5834], ["Ga", 0.6878, 0.9555, 0.7126], ["O", 0.5235, 0.0778, 0.4287], ["Ga", 0.2128, 0.3856, 0.295], ["O", 0.7793, 0.1178, 0.4277], ["O", 0.4371, 0.9319, 0.1798], ["Ga", 0.9528, 0.6357, 0.8984], ["Ga", 0.0222, 0.9985, 0.1458], ["Ti", 0.4751, 0.7868, 0.5937], ["Ga", 0.2175, 0.7089, 0.9888], ["Ga", 0.1249, 0.1108, 0.4423], ["Ga", 0.8101, 0.3516, 0.44], ["Ga", 0.6331, 0.667, 0.309], ["O", 0.6576, 0.3209, 0.3996], ["O", 0.136, 0.8274, 0.3935], ["O", 0.5653, 0.3715, 0.1489], ["O", 0.7956, 0.1306, 0.9395], ["Ga", 0.9701, 0.2681, 0.1308], ["O", 0.9834, 0.8413, 0.1858], ["O", 0.1197, 0.4644, 0.4105], ["N", 0.9698, 0.7001, 0.5128], ["O", 0.546, 0.4262, 0.6797], ["Ga", 0.9702, 0.681, 0.1406], ["O", 0.2982, 0.4914, 0.0688], ["O", 0.3743, 0.1743, 0.0965], ["N", 0.3588, 0.4824, 0.3106], ["O", 0.167, 0.1101, 0.8194], ["Ga", 0.5911, 0.5666, 0.631], ["Ga", 0.0309, 0.7409, 0.6535], ["Ga", 0.1819, 0.3787, 0.5275], ["Ga", 0.6414, 0.9165, 0.9475], ["O", 0.701, 0.5313, 0.019], ["Ga", 0.1593, 0.9955, 0.9375], ["O", 0.7331, 0.1116, 0.6892], ["O", 0.9565, 0.7565, 0.7958], ["O", 0.9968, 0.974, 0.976], ["O", 0.4455, 0.2692, 0.3433], ["O", 0.6305, 0.1496, 0.1955], ["O", 0.6166, 0.8851, 0.3364], ["Ga", 0.1056, 0.0188, 0.6734], ["O", 0.7028, 0.3388, 0.8084], ["Ga", 0.9089, 0.1324, 0.3287], ["Ga", 0.7044, 0.6872, 0.0362], ["Ga", 0.132, 0.4681, 0.0477], ["O", 0.1827, 0.0134, 0.0961], ["O", 0.8597, 0.7175, 0.0027], ["O", 0.5711, 0.24, 0.9429], ["N", 0.3191, 0.6525, 0.8686], ["O", 0.0523, 0.6255, 0.2734], ["O", 0.8591, 0.3388, 0.593], ["Ga", 0.2428, 0.76, 0.7621], ["O", 0.4917, 0.6816, 0.2292], ["O", 0.711, 0.7036, 0.4469], ["O", 0.7243, 0.7325, 0.1913], ["N", 0.3949, 0.8559, 0.4632], ["O", 0.0379, 0.2117, 0.9958], ["O", 0.7505, 0.5448, 0.6263], ["Ga", 0.5464, 0.3773, 0.8533], ["O", 0.2129, 0.2553, 0.4124], ["N", 0.371, 0.3402, 0.8152], ["O", 0.8626, 0.4965, 0.4036], ["Ga", 0.0904, 0.48, 0.767], ["Ga", 0.4851, 0.6714, 0.8677], ["O", 0.3094, 0.7245, 0.1199], ["O", 0.8143, 0.9215, 0.5919], ["Ga", 0.4061, 0.353, 0.6577], ["O", 0.4958, 0.6286, 0.5139], ["O", 0.9265, 0.2916, 0.3479], ["N", 0.9059, 0.1151, 0.167], ["O", 0.9275, 0.5065, 0.8006], ["Ti", 0.4608, 0.9441, 0.3532], ["Ga", 0.46, 0.7908, 0.1151], ["Ga", 0.9977, 0.8815, 0.3465], ["O", 0.6016, 0.8859, 0.592], ["Ga", 0.3277, 0.4846, 0.8999], ["Ga", 0.9118, 0.8914, 0.8603], ["Ga", 0.9813, 0.4762, 0.2917], ["Ga", 0.8458, 0.0766, 0.5767], ["N", 0.127, 0.3455, 0.6726], ["O", 0.2269, 0.0416, 0.5407], ["N", 0.1619, 0.4152, 0.897], ["Ga", 0.8351, 0.6153, 0.5044], ["Ga", 0.99, 0.2611, 0.645], ["O", 0.3796, 0.8251, 0.7023], ["N", 0.0428, 0.0393, 0.3249], ["Ga", 0.3617, 0.5836, 0.1843], ["N", 0.149, 0.8588, 0.657], ["N", 0.0835, 0.385, 0.1837], ["O", 0.2063, 0.8492, 0.9055], ["Ti", 0.7334, 0.4509, 0.1424], ["O", 0.7548, 0.8749, 0.8387], ["Ga", 0.7613, 0.1331, 0.0988], ["Ga", 0.6361, 0.1691, 0.3596], ["O", 0.9306, 0.2579, 0.7914], ["O", 0.7161, 0.9631, 0.0867], ["O", 0.1289, 0.6284, 0.7222], ["Ga", 0.1031, 0.6662, 0.4213], ["O", 0.3259, 0.4439, 0.5564], ["O", 0.8356, 0.8972, 0.3518], ["Ga", 0.3227, 0.049, 0.1682], ["Ga", 0.8059, 0.4225, 0.7227], ["Ti", 0.3793, 0.1709, 0.4385], ["O", 0.8748, 0.5339, 0.1723], ["N", 0.0735, 0.6248, 0.0165], ["O", 0.4977, 0.5161, 0.9138], ["O", 0.3245, 0.0481, 0.3285], ["O", 0.6479, 0.5133, 0.2853], ["N", 0.008, 0.1195, 0.569]]}, "run_times": ["r²SCAN and HSE06 on the channel's crystal in our DFT code (8 atoms): 44 s on 16 vCPUs (Intel Xeon).", "melt, quench and vibrations of the glass with PET-MAD, 6 runs (123 atoms): 1,016 to 3,246 s each on 4 vCPUs (AMD EPYC, Intel Xeon).", "r²SCAN relaxation of the glass in our DFT code, 6 runs (123 atoms): 162 to 761 s each on 16 vCPUs (AMD EPYC, Intel Xeon).", "levels of the glass in our DFT code, once with HSE06 and twice with dielectric-dependent PBE0, 6 runs (123 atoms): 412 to 1,396 s each on 16 vCPUs (AMD EPYC, Intel Xeon).", "melt and quench of the insulator on the channel with PET-MAD, 10 runs (254 atoms): 1,051 to 1,537 s each on 16 vCPUs (AMD EPYC).", "r²SCAN relaxation of the stack in our DFT code, 10 runs (254 atoms): 310 to 582 s each on 16 vCPUs (AMD EPYC, Intel Xeon)."]}